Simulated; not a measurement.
{"material": "amorphous C₅₂Si₄₈ at 2.216 g/cm³", "family": "covalent amorphous films", "design": {"base": "Si", "second": "C", "second_percent": 52, "third": null, "third_percent": 0, "fourth": null, "fourth_percent": 0, "packing": 85}, "nominal_atomic_percent": {"C": 52.0, "Si": 48.0}, "method": "One cell of this glass, which learned potentials quenched from the melt and DFT then relaxed. One cell's values scatter about the glass's. Springs hindered gas molecules from forming while it was hot, and where there is Si they also hinder any O from bonding to C or H. The density is an input. So fast a quench leaves far more dangling bonds than a real film has, and the composition may really crystallise or unmix. VASP then calculated the cells in r²SCAN+rVV10 at one k-point, without spin. A cell counts as relaxed if no force is over 0.15 eV/Å. A learned potential proposes how the ions follow a strain or a field, and directions in which it slides are pinned. That can leave one cell's modulus a fifth too high. The moduli are Voigt's averages, an upper bound. Neighbours are counted within 0.4 Å of the sum of their covalent radii but not across four-membered rings, and their means are over the atoms other than hydrogen. The mean bond length averages each kind of bond's median, and leaves out bonds to hydrogen. The formation energy is from the elements' crystals and molecules, whose runs had their own cutoff and k-meshes, with no correction. The electrons' responses are plain r²SCAN's. The spectrum is of independent electrons on a finer mesh, with the empty bands raised by HSE06's shift. The index is at 633 nm, from ε∞ in a finite field, with that spectrum's dispersion. A defect's absorption can pull a cell's index below √ε∞.", "check_against_measurements": {"summary": "Against measurements on deposited films, at their measured densities, this method's mean error, and its root-mean-square error in a change, were: Young's modulus 15% high and 31% (9 cases, and 4 with no value); index 31% high and 76% (10 cases, and 7 with no value); dielectric constant κ 4% low and 23% (13 cases, and 1 with no value). Over amorphous materials of all sorts, they were 1% high and 2% for 50 bond lengths, and 1% high and 13% for 53 coordination numbers. The index did no better than predicting no change. No formation energy or thermal conductivity was compared.", "properties": {"Young's modulus": {"bar": "missed, with an error in a change of 31%, against a bar of 22% and 143% for predicting no change", "least_change_taken_as_resolved": "37%"}, "dielectric constant κ": {"bar": "missed, with an error in a change of 23%, against a bar of 15% and 40% for predicting no change", "least_change_taken_as_resolved": "27%"}, "mean bond length": {"bar": "missed, with an error in a change of 2.7% among films, against a bar of 2% and 22% for predicting no change", "least_change_taken_as_resolved": "4%"}, "mean coordination number": {"bar": "missed, with an error in a change of 13% (15% among films), against a bar of 10% and 69% for predicting no change", "least_change_taken_as_resolved": "17%"}}, "failed": {"refractive index": "an error in a change of 76%, against a bar of 3.5% and 18% for predicting no change"}}, "atoms_in_the_cell": {"C": 52, "Si": 48}, "density_g_per_cm3": 2.216, "youngs_modulus_gpa": 172.204, "mean_coordination": 3.74, "mean_bond_length_angstrom": 1.91, "formation_energy_ev_per_atom": 0.407, "pressure_gpa": -7.713, "bulk_modulus_gpa": 92.94, "shear_modulus_gpa": 72.282, "hse06_gap_between_levels_at_gamma_ev": 0.521, "failures": ["It gave no response to a field. Its Born charges missed their sum rule by over 0.1 e an atom, as a stalled run's can, and it is left out."], "structure_from_the_learned_potential": {"cubic_cell_side_angstrom": 11.391, "positions_angstrom": {"C": [[6.859, 2.514, 3.903], [11.013, 8.067, 2.63], [10.287, 9.066, 10.755], [5.693, 5.062, 2.305], [8.032, 2.727, 7.041], [6.116, 8.444, 2.351], [0.52, 0.013, 9.424], [6.257, 1.265, 9.54], [8.094, 3.269, 0.936], [7.715, 8.507, 4.97], [2.91, 3.892, 1.468], [9.37, 10.438, 6.05], [6.843, 9.906, 7.899], [4.425, 6.507, 0.106], [8.594, 9.263, 1.384], [7.612, 6.048, 6.644], [10.78, 0.033, 0.959], [10.043, 3.024, 9.343], [8.744, 0.558, 3.383], [1.136, 4.558, 9.884], [9.312, 8.536, 0.306], [8.136, 7.551, 9.357], [8.993, 1.799, 6.802], [7.312, 6.549, 0.828], [1.015, 7.043, 11.27], [8.605, 6.157, 3.264], [5.38, 4.222, 5.634], [2.099, 1.758, 11.327], [0.198, 4.585, 3.676], [5.191, 5.408, 8.557], [5.119, 1.624, 6.397], [1.048, 1.951, 2.825], [6.385, 9.969, 10.612], [2.449, 3.153, 4.874], [11.184, 3.151, 0.857], [0.095, 1.614, 5.506], [3.348, 2.902, 7.993], [0.171, 11.334, 8.07], [1.912, 2.209, 8.182], [2.61, 0.221, 5.557], [0.222, 4.497, 6.873], [9.771, 5.503, 11.034], [4.899, 3.43, 10.897], [3.74, 0.247, 9.326], [10.446, 9.153, 3.28], [10.235, 7.045, 5.365], [9.14, 11.319, 9.286], [5.982, 10.754, 4.768], [10.558, 6.683, 8.487], [5.067, 0.705, 0.92], [2.525, 5.068, 9.897], [6.018, 0.16, 1.749]], "Si": [[8.552, 6.086, 8.259], [1.444, 3.557, 0.11], [9.735, 3.702, 11.279], [2.111, 0.971, 9.654], [9.728, 10.642, 2.264], [7.593, 4.989, 1.779], [0.596, 1.385, 1.133], [7.93, 7.667, 2.229], [6.777, 9.892, 1.017], [9.969, 10.32, 7.829], [4.693, 1.437, 8.326], [3.971, 4.176, 9.237], [6.566, 2.676, 5.834], [8.607, 6.873, 11.042], [9.708, 0.795, 5.324], [5.984, 5.409, 6.932], [8.355, 3.743, 8.731], [1.986, 3.632, 3.101], [10.887, 3.16, 2.685], [1.648, 1.389, 4.476], [10.595, 6.295, 3.615], [5.744, 4.025, 3.809], [3.8, 2.213, 0.597], [9.844, 1.414, 8.514], [5.634, 6.876, 1.464], [8.335, 6.708, 5.133], [7.305, 11.116, 9.239], [11.301, 5.959, 10.169], [4.46, 4.679, 0.838], [2.653, 6.502, 10.95], [7.437, 9.945, 6.224], [10.973, 6.133, 6.841], [3.841, 3.103, 6.148], [5.096, 11.391, 10.496], [0.583, 3.608, 5.373], [6.316, 9.11, 4.005], [9.713, 8.884, 4.977], [11.369, 8.144, 0.775], [6.698, 2.865, 10.474], [4.422, 0.198, 5.549], [10.541, 10.894, 10.636], [8.548, 2.394, 2.685], [1.308, 0.892, 6.863], [9.863, 8.316, 9.013], [6.798, 0.606, 3.469], [5.16, 6.79, 9.692], [0.471, 3.554, 8.465], [6.607, 8.663, 9.248]]}}, "structure_relaxed_by_dft": {"cubic_cell_side_angstrom": 11.391, "positions_angstrom": {"C": [[6.88, 2.539, 3.913], [11.06, 8.101, 2.679], [10.307, 9.041, 10.686], [5.689, 5.069, 2.321], [8.022, 2.742, 7.061], [6.115, 8.464, 2.342], [0.534, 11.388, 9.375], [6.277, 1.278, 9.558], [8.077, 3.266, 0.904], [7.704, 8.495, 4.983], [2.916, 3.886, 1.477], [9.343, 10.455, 6.039], [6.829, 9.929, 7.893], [4.405, 6.519, 0.113], [8.612, 9.267, 1.383], [7.6, 6.005, 6.641], [10.801, 11.391, 0.938], [10.032, 3.045, 9.345], [8.778, 0.564, 3.377], [1.13, 4.57, 9.866], [9.374, 8.501, 0.308], [8.125, 7.566, 9.344], [8.989, 1.815, 6.781], [7.292, 6.548, 0.801], [0.961, 7.07, 11.266], [8.601, 6.15, 3.241], [5.357, 4.216, 5.646], [2.092, 1.747, 11.319], [0.215, 4.582, 3.68], [5.172, 5.4, 8.574], [5.125, 1.613, 6.414], [1.034, 1.956, 2.808], [6.409, 9.996, 10.605], [2.45, 3.121, 4.865], [11.178, 3.15, 0.836], [0.108, 1.6, 5.508], [3.336, 2.902, 8.014], [0.237, 11.23, 8.024], [1.897, 2.189, 8.175], [2.625, 0.187, 5.529], [0.228, 4.483, 6.861], [9.759, 5.505, 11.045], [4.888, 3.438, 10.91], [3.752, 0.235, 9.327], [10.456, 9.173, 3.315], [10.217, 7.053, 5.374], [9.165, 11.317, 9.259], [6.044, 10.773, 4.784], [10.528, 6.658, 8.469], [5.077, 0.722, 0.942], [2.494, 5.07, 9.955], [6.057, 0.185, 1.753]], "Si": [[8.532, 6.078, 8.266], [1.47, 3.532, 0.138], [9.724, 3.71, 11.249], [2.129, 0.953, 9.643], [9.745, 10.633, 2.263], [7.609, 5.01, 1.772], [0.58, 1.384, 1.117], [7.932, 7.668, 2.207], [6.81, 9.899, 1.014], [9.977, 10.31, 7.799], [4.695, 1.441, 8.336], [3.975, 4.143, 9.283], [6.565, 2.672, 5.859], [8.606, 6.875, 11.03], [9.722, 0.802, 5.306], [5.963, 5.407, 6.929], [8.316, 3.777, 8.765], [1.975, 3.642, 3.106], [10.886, 3.184, 2.674], [1.654, 1.36, 4.449], [10.593, 6.323, 3.619], [5.78, 4.051, 3.832], [3.801, 2.199, 0.599], [9.744, 1.47, 8.51], [5.63, 6.896, 1.466], [8.321, 6.679, 5.13], [7.316, 11.129, 9.234], [11.258, 5.963, 10.153], [4.47, 4.69, 0.857], [2.62, 6.559, 10.98], [7.426, 9.971, 6.204], [10.972, 6.118, 6.814], [3.833, 3.085, 6.161], [5.119, 0.037, 10.495], [0.588, 3.562, 5.373], [6.365, 9.136, 3.981], [9.666, 8.893, 4.985], [11.294, 8.149, 0.809], [6.721, 2.877, 10.527], [4.444, 0.172, 5.581], [10.545, 10.874, 10.601], [8.569, 2.399, 2.662], [1.339, 0.859, 6.839], [9.843, 8.301, 8.982], [6.842, 0.629, 3.48], [5.218, 6.782, 9.723], [0.464, 3.53, 8.45], [6.607, 8.691, 9.241]]}}, "run_times": ["melt and quenches on learned NEPs in LAMMPS, and an anneal on PET-MAD-S 1.6, 6 runs (100 atoms): 2,293 to 3,568 s each on 4 vCPUs (AMD EPYC, Intel Xeon).", "r²SCAN+rVV10 relaxation in VASP, 3 runs (100 atoms): 567 to 922 s each on 16 vCPUs (AMD EPYC, Intel Xeon).", "r²SCAN response to a field in VASP, 2 runs (100 atoms): 1,900 to 1,972 s each on 16 vCPUs (AMD EPYC).", "r²SCAN response to a field in VASP (again, by damped steps, as the Born charges had missed their sum rule) (100 atoms): 4,580 s on 16 vCPUs (AMD EPYC).", "r²SCAN+rVV10 force constants in VASP (100 atoms): 547 s on 16 vCPUs (AMD EPYC).", "r²SCAN+rVV10 elastic constants in VASP, 3 runs (100 atoms): 769 to 1,344 s each on 16 vCPUs (AMD EPYC).", "HSE06 levels in VASP, 2 runs (100 atoms): 98 to 140 s each on 16 vCPUs (AMD EPYC).", "r²SCAN optical spectrum in VASP, 2 runs (100 atoms): 291 to 410 s each on 16 vCPUs (AMD EPYC, Intel Xeon).", "r²SCAN response to a field in VASP (again, by damped steps, as the Born charges had missed their sum rule), with no result: 13,055 s on 16 vCPUs (AMD EPYC)."]}